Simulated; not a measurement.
{"material": "amorphous SiO₂/largely crystalline HfO₂ with an oxide layer of 75% Nb and 25% Sn", "family": "dipole layers between amorphous silica and largely crystalline hafnia", "design": {"dopant": "Nb", "codopant": "Sn", "share": 25}, "added_cations_1e14_per_cm2": {"Nb": 5.44, "Sn": 1.81}, "method": "Learned potentials made this structure. NEP89 quenched the two films, and PET-MAD relaxed them, and then, with every mass set to 25 u, melted the middle of the stack at 5000 K, held it at 3200 K for 4.5 ps, cooled it to 1400 K in 9 ps and then to 100 K, and relaxed it. r²SCAN at 500 eV (PAW, Γ point, dipole correction) then relaxed it for up to 12 steps, towards 0.12 eV/Å. Atoms tagged 0 stayed where the potentials put them, and those tagged 2 moved as one body. The undoped stacks' and crystalline oxides' values were calculated beforehand in the DFT code, with the same PAW files. A threshold shift is the vacuum step of a blank, which is the same stack with a layer of HfO₂, less this stack's.", "check_against_measurements": "This method missed its check: for six elements, differences between mean shifts were 0.32 V off, where 0.25 was allowed and predicting no change gives 0.44. That supports a large change's direction, and not its size. The other quantities are unchecked. No measured shift was compared for Nb. No measured shift was compared for Sn.", "limits": "There is no silicon channel, gate metal or fixed charge, and the layer was put at the interface by hand. The potentials have no explicit long-range electrostatics. PET-MAD's energies favour large dipoles more than r²SCAN's do, so it probably exaggerates differences between layers. The slab's free faces can set its gap. The melt's height is fixed by an assumed volume for each oxide, which the added thickness mostly repeats.", "note": "This is one small glass. Its step scatters from glass to glass by 0.6 to 1.2 V, depending on the layer, so only the mean of many is a prediction. A state's shares are as the DFT code divides it among the atoms, and another division would give other shares.", "zero_of_the_shifts": "The blank only adds HfO₂ to HfO₂, which should shift nothing, yet its vacuum step lies 0.26 ± 0.05 V from that of the stack with no layer, for an unknown cause. So the zero of these shifts is unsure by about that much, and those from the blank were mostly more negative than the measured ones. This layer's mean shift is negative from the blank and positive from the stack with no layer, so the calculation doesn't show which way it moves a threshold.", "threshold_shift_of_all_cells_V": {"mean": -0.261, "standard_error": 0.077, "cells": 123, "mean_from_the_stack_with_no_layer": 0.012}, "r2SCAN": {"vacuum_step_hafnia_less_silica_eV": -1.732, "slab_gap_eV": 3.148, "highest_filled_state_shares": {"O": 0.94, "Si": 0.0, "Hf": 0.05, "Nb": 0.01, "Sn": 0.0}, "lowest_empty_state_shares": {"O": 0.31, "Si": 0.01, "Hf": 0.01, "Nb": 0.67, "Sn": 0.0}, "threshold_shift_V": 0.139, "largest_force_left_eV_per_angstrom": 0.066, "dopants": {"Nb": {"effective_coordination_number": 4.38, "oxygen_bond_angstrom": 1.901, "share_of_its_oxygens_on_Si": 0.29, "share_of_its_oxygens_on_Hf": 0.42}, "Sn": {"effective_coordination_number": 5.51, "oxygen_bond_angstrom": 2.045, "share_of_its_oxygens_on_Si": 0.09, "share_of_its_oxygens_on_Hf": 0.73}}, "Si_O_Si_bridges": 44, "oxygens_on_one_Si": 8, "O_O_bonds": 0}, "structure_from_the_learned_potentials": {"cell_angstrom": [10.5, 10.5, 30.0], "elements": "O O O Si O Si O Si O O O Si Si O Si O Si O O Si O O O Si Si O O O Si Si O Si O Si O Si O Si O Si O O Si O Si O O O O Si O O O O O O O O O O Si O Si O Si O O O O O Si O O O O O Hf O Hf Hf Hf Hf O O O O Hf O O Hf O O Hf O O Hf O O Hf O O O Hf O O O O Hf O Hf Hf O O O Hf O Hf O Hf O Hf O O Hf O O O O O O O O O O Hf Hf O Hf O Hf O O Hf O O O O O Nb O O O O O Nb O Nb O O O O O Nb Sn O Nb Nb O Sn O O", "tags": "000101100101110000010110110111000110101010011011010010101100001101010001111121112211212122222212221121112121221222111212111222212112112122122112111111111111111111111111111", "positions_angstrom": [[5.747, 2.725, 7.771], [1.735, 3.892, 5.802], [0.318, 4.396, 7.949], [6.315, 3.043, 9.223], [6.294, 5.914, 7.631], [5.047, 4.693, 11.423], [1.405, 3.961, 10.408], [0.259, 4.372, 6.321], [9.318, 0.576, 5.541], [6.641, 8.142, 12.227], [5.131, 6.697, 5.535], [7.93, 9.143, 12.151], [0.721, 5.068, 9.399], [10.048, 7.103, 12.555], [8.843, 1.992, 6.201], [10.344, 5.91, 5.918], [7.461, 5.685, 8.733], [9.013, 8.357, 6.18], [1.593, 8.544, 7.905], [8.2, 1.42, 10.865], [6.5, 4.325, 5.58], [5.635, 8.703, 9.947], [2.981, 2.716, 15.159], [5.953, 2.95, 6.182], [1.789, 7.828, 9.336], [7.361, 5.08, 18.656], [3.918, 0.04, 8.767], [10.006, 5.863, 10.218], [9.943, 7.344, 10.98], [4.283, 8.963, 9.108], [9.634, 3.344, 5.711], [9.035, 6.769, 6.382], [1.346, 0.962, 8.573], [2.05, 4.017, 11.924], [6.39, 4.434, 12.3], [6.416, 5.857, 6.002], [0.618, 8.219, 10.334], [2.049, 9.017, 6.422], [6.944, 1.721, 9.876], [10.226, 0.905, 8.604], [7.169, 6.523, 10.075], [4.352, 7.884, 7.874], [3.193, 3.701, 6.53], [1.831, 6.224, 9.11], [6.067, 7.424, 10.877], [0.735, 9.336, 5.565], [3.1, 8.414, 10.05], [4.924, 6.311, 11.21], [9.304, 1.963, 7.77], [7.761, 3.774, 12.875], [8.743, 6.346, 7.955], [9.842, 10.011, 7.877], [8.752, 3.29, 16.958], [4.4, 3.028, 5.617], [7.66, 0.172, 11.734], [3.531, 5.275, 7.011], [5.178, 3.813, 10.063], [3.66, 4.142, 12.026], [7.236, 1.981, 5.866], [2.794, 10.474, 6.529], [9.833, 9.723, 6.277], [7.792, 6.409, 5.427], [1.436, 2.81, 14.528], [8.877, 4.836, 13.365], [3.943, 6.858, 6.637], [9.596, 1.05, 10.106], [7.516, 4.09, 9.05], [8.768, 8.47, 10.939], [2.828, 7.73, 5.824], [3.059, 2.506, 7.652], [2.815, 0.906, 7.882], [8.408, 2.726, 11.813], [2.454, 0.341, 16.598], [2.226, 0.108, 20.741], [0.371, 4.678, 19.073], [0.466, 1.667, 15.156], [0.43, 5.547, 24.143], [10.214, 1.965, 18.672], [9.1, 3.707, 19.1], [9.249, 9.09, 19.275], [2.181, 8.212, 23.038], [7.429, 5.548, 24.143], [9.276, 0.039, 20.71], [7.485, 0.862, 15.863], [7.43, 6.8, 22.559], [0.213, 7.514, 18.829], [9.179, 8.211, 23.041], [5.569, 2.662, 20.918], [7.427, 4.076, 22.755], [5.676, 2.96, 23.045], [0.428, 9.326, 22.755], [9.178, 4.4, 24.57], [7.43, 0.296, 24.149], [7.427, 1.55, 22.567], [4.078, 2.471, 18.781], [0.429, 0.295, 24.149], [5.684, 9.648, 24.57], [2.179, 4.398, 24.572], [0.484, 1.23, 20.464], [3.971, 7.822, 19.292], [7.432, 9.329, 22.751], [5.883, 7.899, 20.882], [7.452, 6.454, 20.473], [4.134, 5.014, 18.919], [5.674, 1.592, 24.521], [1.93, 7.887, 20.899], [2.177, 6.84, 24.51], [0.406, 6.304, 20.49], [5.679, 6.843, 24.512], [3.928, 5.548, 24.141], [5.709, 3.777, 19.22], [3.926, 4.075, 22.752], [9.177, 9.647, 24.573], [9.181, 1.59, 24.521], [0.974, 6.771, 17.012], [7.572, 7.628, 18.765], [5.684, 9.089, 19.168], [2.176, 1.588, 24.523], [2.32, 4.057, 18.888], [5.676, 4.402, 24.567], [3.922, 1.232, 20.432], [9.08, 5.29, 20.623], [9.809, 9.933, 16.603], [2.177, 2.958, 23.047], [0.429, 6.799, 22.557], [3.929, 6.8, 22.557], [2.182, 9.646, 24.568], [9.16, 7.885, 20.891], [9.181, 6.841, 24.515], [5.566, 3.045, 16.933], [0.593, 10.159, 18.874], [0.429, 1.548, 22.565], [2.112, 2.646, 20.687], [5.685, 0.133, 20.622], [9.177, 2.96, 23.046], [4.028, 6.332, 20.518], [3.926, 1.549, 22.565], [5.682, 8.212, 23.038], [9.227, 2.625, 20.89], [3.931, 0.295, 24.148], [3.934, 9.328, 22.754], [7.531, 10.142, 18.931], [7.481, 1.114, 20.472], [0.429, 4.075, 22.755], [8.556, 9.352, 13.669], [1.962, 2.508, 17.578], [9.432, 6.068, 16.982], [5.813, 5.283, 20.719], [3.823, 9.271, 16.332], [7.675, 8.12, 16.067], [7.296, 2.943, 14.192], [0.494, 6.974, 15.078], [0.744, 4.245, 14.837], [2.262, 8.35, 17.313], [0.061, 5.726, 13.784], [5.35, 8.588, 17.209], [7.687, 6.381, 17.038], [3.941, 10.293, 18.844], [1.466, 5.391, 12.564], [2.235, 5.375, 20.59], [1.6, 2.772, 12.884], [3.745, 8.58, 14.769], [3.735, 1.947, 16.712], [2.311, 9.062, 19.302], [7.344, 2.484, 19.041], [7.249, 2.899, 16.058], [8.328, 9.754, 15.5], [2.141, 5.329, 17.302], [0.603, 1.032, 17.063], [4.764, 0.566, 16.076], [6.996, 5.082, 15.973]]}, "structure_after_r2SCAN": {"cell_angstrom": [10.5, 10.5, 30.0], "elements": "O O O Si O Si O Si O O O Si Si O Si O Si O O Si O O O Si Si O O O Si Si O Si O Si O Si O Si O Si O O Si O Si O O O O Si O O O O O O O O O O Si O Si O Si O O O O O Si O O O O O Hf O Hf Hf Hf Hf O O O O Hf O O Hf O O Hf O O Hf O O Hf O O O Hf O O O O Hf O Hf Hf O O O Hf O Hf O Hf O Hf O O Hf O O O O O O O O O O Hf Hf O Hf O Hf O O Hf O O O O O Nb O O O O O Nb O Nb O O O O O Nb Sn O Nb Nb O Sn O O", "tags": "000101100101110000010110110111000110101010011011010010101100001101010001111121112211212122222212221121112121221222111212111222212112112122122112111111111111111111111111111", "positions_angstrom": [[5.747, 2.725, 7.771], [1.735, 3.892, 5.802], [0.318, 4.396, 7.949], [6.341, 3.008, 9.22], [6.294, 5.914, 7.631], [4.969, 4.562, 11.447], [1.378, 3.894, 10.359], [0.259, 4.372, 6.321], [9.318, 0.576, 5.541], [6.52, 8.046, 12.209], [5.131, 6.697, 5.535], [7.826, 9.018, 12.136], [0.713, 5.041, 9.394], [9.937, 6.892, 12.571], [8.843, 1.992, 6.201], [10.344, 5.91, 5.918], [7.461, 5.685, 8.733], [9.013, 8.357, 6.18], [1.593, 8.544, 7.905], [8.176, 1.319, 10.853], [6.5, 4.325, 5.58], [5.578, 8.634, 9.958], [2.759, 2.168, 15.031], [5.953, 2.95, 6.182], [1.745, 7.819, 9.345], [6.959, 4.234, 18.647], [3.918, 0.04, 8.767], [9.976, 5.793, 10.201], [9.909, 7.243, 11.008], [4.247, 8.956, 9.107], [9.634, 3.344, 5.711], [9.035, 6.769, 6.382], [1.346, 0.962, 8.573], [1.957, 3.888, 11.897], [6.251, 4.266, 12.403], [6.416, 5.857, 6.002], [0.575, 8.148, 10.373], [2.049, 9.017, 6.422], [6.965, 1.656, 9.824], [10.226, 0.905, 8.604], [7.122, 6.476, 10.084], [4.352, 7.884, 7.874], [3.193, 3.701, 6.53], [1.811, 6.215, 9.122], [5.969, 7.325, 10.857], [0.735, 9.336, 5.565], [3.054, 8.421, 10.048], [4.865, 6.179, 11.203], [9.304, 1.963, 7.77], [7.592, 3.53, 12.943], [8.743, 6.346, 7.955], [9.842, 10.011, 7.877], [8.421, 2.523, 16.934], [4.4, 3.028, 5.617], [7.645, 0.061, 11.72], [3.531, 5.275, 7.011], [5.182, 3.703, 10.091], [3.567, 4.012, 12.01], [7.236, 1.981, 5.866], [2.794, 10.474, 6.529], [9.833, 9.723, 6.277], [7.792, 6.409, 5.427], [1.254, 2.508, 14.399], [8.664, 4.6, 13.514], [3.943, 6.858, 6.637], [9.592, 1.004, 10.108], [7.516, 4.09, 9.05], [8.721, 8.351, 10.976], [2.828, 7.73, 5.824], [3.059, 2.506, 7.652], [2.815, 0.906, 7.882], [8.326, 2.616, 11.823], [1.987, -0.229, 16.621], [1.794, -0.764, 20.784], [-0.061, 3.834, 19.088], [0.2, 1.378, 14.916], [-0.024, 4.6, 24.149], [9.928, 1.174, 18.628], [8.677, 2.863, 19.127], [8.786, 8.236, 19.379], [1.728, 7.265, 23.044], [6.975, 4.601, 24.149], [8.768, -0.821, 20.785], [7.019, 0.308, 15.795], [6.977, 5.853, 22.565], [-0.274, 6.647, 18.858], [8.726, 7.264, 23.047], [5.135, 1.751, 20.89], [6.974, 3.129, 22.761], [5.223, 2.013, 23.051], [-0.025, 8.38, 22.761], [8.724, 3.453, 24.576], [6.977, -0.651, 24.155], [6.974, 0.602, 22.573], [3.625, 1.629, 18.726], [-0.024, -0.652, 24.155], [5.23, 8.702, 24.576], [1.726, 3.451, 24.578], [0.022, 0.321, 20.453], [3.501, 6.972, 19.294], [6.978, 8.382, 22.758], [5.416, 6.971, 20.87], [7.007, 5.539, 20.471], [3.737, 4.167, 18.941], [5.221, 0.645, 24.527], [1.478, 6.994, 20.912], [1.724, 5.893, 24.516], [-0.029, 5.418, 20.499], [5.226, 5.896, 24.518], [3.474, 4.601, 24.147], [5.304, 2.918, 19.199], [3.472, 3.128, 22.758], [8.724, 8.7, 24.579], [8.727, 0.643, 24.527], [0.537, 6.058, 17.057], [7.104, 6.773, 18.771], [5.205, 8.232, 19.175], [1.723, 0.641, 24.529], [1.908, 3.269, 18.922], [5.223, 3.455, 24.573], [3.46, 0.383, 20.408], [8.641, 4.387, 20.653], [9.484, 9.601, 16.425], [1.724, 2.01, 23.054], [-0.025, 5.852, 22.563], [3.476, 5.853, 22.563], [1.728, 8.699, 24.574], [8.694, 6.965, 20.923], [8.728, 5.894, 24.521], [5.193, 2.335, 16.905], [0.063, 9.213, 19.048], [-0.025, 0.601, 22.572], [1.675, 1.753, 20.653], [5.21, -0.764, 20.621], [8.724, 2.013, 23.052], [3.619, 5.473, 20.519], [3.473, 0.602, 22.571], [5.228, 7.265, 23.044], [8.798, 1.722, 20.871], [3.478, -0.652, 24.154], [3.48, 8.381, 22.76], [7.077, 9.286, 18.942], [6.996, 0.247, 20.468], [-0.024, 3.128, 22.761], [8.341, 9.084, 13.699], [1.587, 2.055, 17.325], [9.003, 5.341, 16.933], [5.392, 4.365, 20.738], [3.326, 8.601, 16.387], [7.437, 7.516, 16.108], [7.119, 2.529, 14.144], [0.112, 6.626, 15.168], [0.647, 3.966, 14.804], [1.773, 7.675, 17.363], [-0.126, 5.466, 13.775], [4.886, 7.853, 17.188], [7.286, 5.746, 17.013], [3.463, 9.445, 18.853], [1.346, 5.213, 12.588], [1.818, 4.513, 20.632], [1.469, 2.589, 12.764], [3.188, 7.886, 14.846], [3.365, 1.322, 16.618], [1.839, 8.226, 19.357], [6.939, 1.627, 19.031], [6.889, 2.347, 15.996], [7.944, 9.236, 15.512], [1.76, 4.727, 17.489], [0.192, 0.694, 16.796], [4.307, -0.141, 16.054], [6.569, 4.416, 15.983]]}, "run_times": ["melt and quench of 2 cells with the learned potential PET-MAD, 64 runs (171 atoms): 3,361 to 6,929 s each on 4 vCPUs (AMD EPYC, Intel Xeon).", "r²SCAN relaxation, 128 runs (171 atoms): 155 to 892 s each on 16 vCPUs (AMD EPYC, Intel Xeon).", "HSE06 single point, 4 runs (171 atoms): 633 to 824 s each on 16 vCPUs (AMD EPYC, Intel Xeon)."]}